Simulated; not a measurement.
{"formula": "Zr4Co2In5", "space_group": "P2/m", "property": "surface energy and work function", "of": {"face": "(1 0 -1)", "termination": "In, with In at 1.37 Å beneath it as cut"}, "method": {"name": "r²SCAN on a slab", "program": "dft", "known_error": "In our r²SCAN tests on four faces of Fe and Ni, work functions were 0.25 to 1.0 eV too low, and Fe's mean surface energy matched measurement; other magnets' are untested."}, "notes": ["Those differ slightly, which adds to the error of any difference between the runs, and can by itself fail a check.", "The slab was started in the crystal's magnetic order, and no other was tried at the face.", "The surface stress is rough: in our test on one face of a metal, it went from 0.8 to 1.9 N/m with the mesh and the thickness.", "The moments are sizes, for each element's outermost atoms, however deep those lie. Each is within a sphere whose radius is about 0.4 of its atom's shortest bond, so a change in that bond at the face changes the value by that alone.", "The cut isn't flat, but goes round some atoms.", "The cut breaks 21.6 Zr–In (3.18 to 3.24 Å) and 16.2 In–In (2.96 to 3.40 Å) bonds per nm², for the two new faces together.", "The slab is bare and stoichiometric. A learned potential (PET-OMat) chose its cut and starting positions, from which r²SCAN relaxed it. A reconstruction may have been missed, and no other thickness was tried.", "The remaining notes are on the crystal's structure and ground state.", "r²SCAN can give a metal moments that are too large, or that the real one lacks, and can choose the wrong order."], "structure": {"cell": {"a": 7.512, "b": 3.269, "c": 9.125, "beta": 94.74}, "sites": [["Zr", "2m", 0.2963, 0, 0.5609], ["Zr", "2m", 0.3178, 0, 0.154], ["Co", "2n", 0.4258, 0.5, 0.3661], ["In", "1b", 0, 0.5, 0], ["In", "2n", 0.0417, 0.5, 0.3307], ["In", "2n", 0.3401, 0.5, 0.8568]], "relaxed_in": "r²SCAN", "starting_structure": "a calculated one from the Materials Project", "slab": {"atoms": 22, "thickness_A": 12.1, "surface_cell": {"a": 3.27, "b": 11.33, "gamma": 90.0}}}, "values": {"surface_energy_J_per_m2": 1.16, "work_function_eV": 4.51, "tensile_surface_stress_averaged_over_directions_N_per_m": 0.8, "outer_atoms_move_out_from_slab_middle_A": {"In": -0.04}, "moment_within_spheres_of_topmost_atoms_μB": {"Co": 0.94}, "their_moment_within_spheres_in_the_crystal_μB": {"Co": 1.07}}, "ground_state": {"method": "r²SCAN", "program": "dft", "energy_above_hull_meV_per_atom": 0, "magnetic_order": "antiferromagnetic"}, "run_times": {"this_property": ["The learned potential PET-OMat, first guess at the structure, which DFT may not use (22 atoms): 14 s on 4 vCPUs (Intel Xeon).", "The learned potential PET-OMat, screening and relaxations of candidate slabs, 3 runs (at most 96 atoms): from 84 s (1 face) to 3.5 min (12 faces) on 16 vCPUs (Intel Xeon), summing to 6.5 min.", "r²SCAN relaxation in a fixed cell, 4 runs (spin-polarised, cell with vacuum): from 95 s (22 atoms, 48 k-points, 5 steps) to 8.6 min (44 atoms, 36 k-points, 13 steps) on 16 vCPUs (AMD EPYC), summing to 20 min.", "r²SCAN single point, 7 runs (spin-polarised): from 69 s (22 atoms, 459 k-points) to 11 min (44 atoms, 68 k-points, cell with vacuum) on 16 vCPUs (AMD EPYC), summing to 25 min.", "r²SCAN single point, with its SCF unconverged (44 atoms, 51 k-points, spin-polarised, cell with vacuum): 61 min on 16 vCPUs (AMD EPYC).", "r²SCAN single point (44 atoms, 51 k-points, spin-polarised, cell with vacuum): 51 min on 32 vCPUs (Intel Xeon).", "r²SCAN relaxation in a fixed cell (44 atoms, 24 k-points, spin-polarised, cell with vacuum, 6 steps): 34 min on 16 vCPUs (AMD EPYC).", "Together these used 66 vCPU-hours.", "These runs were for 5 cuts of its faces together."]}}